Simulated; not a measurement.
{"material": "amorphous SiO₂/largely crystalline HfO₂ with an oxide layer of 50% Ge and 50% Sr, at 3.6×10¹⁴ cations/cm²", "family": "thinner and thicker dipole layers between amorphous silica and largely crystalline hafnia", "design": {"dopant": "Sr", "codopant": "Ge", "share": 50, "cations": 4}, "added_cations_1e14_per_cm2": {"Ge": 1.81, "Sr": 1.81}, "method": "Learned potentials made this structure. NEP89 quenched the two films, and PET-MAD relaxed them, and then, with every mass set to 25 u, melted the middle of the stack at 5000 K, held it at 3200 K for 4.5 ps, cooled it to 1400 K in 9 ps and then to 100 K, and relaxed it. r²SCAN at 500 eV (PAW, Γ point, dipole correction) then relaxed it for up to 12 steps, towards 0.12 eV/Å. Atoms tagged 0 stayed where the potentials put them, and those tagged 2 moved as one body. The undoped stacks' and crystalline oxides' values were calculated beforehand in the DFT code, with the same PAW files. A threshold shift is the vacuum step of a blank, which is the same stack with a layer of HfO₂, less this stack's. The blank's layer has as many cations as this one. What HSE06 adds to the blank is taken from a blank with eight. No cell was tested for whether bonds still join the silica to the hafnia.", "check_against_measurements": "At this dose the method failed its check. With La, Al and Y, mean shifts from the blank were 0.165 V off, where predicting no shift gives 0.166, though the three came out in the measured order. From the stack with no layer, which wasn't the check's zero, they were 0.05 V off. The measured values were interpolated or scaled from other doses, and the other elements and quantities are unchecked at this one. No measured shift was compared for Ge. Measured with Sr alone, in other stacks: the most negative of five caps of unknown dose (Kirsch et al., Applied Physics Letters, 2008), whose shifts were 0.25 to 0.6 V in size (Sivasubramani et al., VLSI Symposium 2007).", "limits": "There is no silicon channel, gate metal or fixed charge, and the layer was put at the interface by hand. The potentials have no explicit long-range electrostatics. PET-MAD's energies favour large dipoles more than r²SCAN's do, so it probably exaggerates differences between layers. The slab's free faces can set its gap. The melt's height is fixed by an assumed volume for each oxide, which the added thickness mostly repeats.", "note": "This is one small glass. Its step scatters from glass to glass by 0.6 to 1.2 V, depending on the layer, so only the mean of many is a prediction. A state's shares are as the DFT code divides it among the atoms, and another division would give other shares.", "zero_of_the_shifts": "The blank only adds HfO₂ to HfO₂, which should shift nothing, yet its vacuum step lies 0.21 ± 0.05 V from that of the stack with no layer, for an unknown cause. So the zero of these shifts is unsure by about that much, and those from the blank were mostly more negative than the measured ones.", "threshold_shift_of_all_cells_V": {"mean": -0.44, "standard_error": 0.072, "cells": 128, "mean_from_the_stack_with_no_layer": -0.226}, "r2SCAN": {"vacuum_step_hafnia_less_silica_eV": 0.407, "slab_gap_eV": 3.065, "highest_filled_state_shares": {"O": 0.96, "Si": 0.01, "Hf": 0.04, "Ge": 0.0, "Sr": 0.0}, "lowest_empty_state_shares": {"O": 0.51, "Si": 0.06, "Hf": 0.37, "Ge": 0.05, "Sr": 0.01}, "threshold_shift_V": -1.821, "largest_force_left_eV_per_angstrom": 0.116, "dopants": {"Ge": {"effective_coordination_number": 3.95, "oxygen_bond_angstrom": 1.747, "share_of_its_oxygens_on_Si": 0.75, "share_of_its_oxygens_on_Hf": 0.25}, "Sr": {"effective_coordination_number": 6.04, "oxygen_bond_angstrom": 2.571, "share_of_its_oxygens_on_Si": 0.6, "share_of_its_oxygens_on_Hf": 0.6}}, "Si_O_Si_bridges": 40, "oxygens_on_one_Si": 16, "O_O_bonds": 0}, "structure_from_the_learned_potentials": {"cell_angstrom": [10.5, 10.5, 28.0], "elements": "O O O O O Si Si Si Si O Si Si O O O O O O O O Si Si O O Si Si O O O O Si O O Si Si O O Si O O Si Si Si Si O Si O O O O O O Si Si O O O Si O O O O O Si O O O O O Si O O Hf O Hf Hf Hf Hf O O O O O O O O O O O Hf O O O O O O O O O O O O O O Hf Hf Hf O O O O O Hf Hf Hf O O O O O Hf Hf Hf Hf Hf Hf O Hf O Hf Hf O O O O O Hf Hf O O Hf O O O O O Ge Ge Sr O O O Sr O", "tags": "0110100111100100111001010110001111000011111110111000011100000000001110012211112111212112212221211212122112122121212112121221222211221111212221121111111111", "positions_angstrom": [[1.5, 6.109, 8.792], [3.108, 0.578, 12.823], [0.162, 7.903, 13.198], [9.453, 1.032, 5.465], [1.508, 5.72, 12.518], [4.208, 8.184, 6.47], [9.647, 2.476, 6.26], [9.301, 4.962, 11.17], [1.082, 7.259, 12.029], [3.868, 9.498, 10.712], [6.862, 4.274, 9.621], [3.072, 6.487, 8.659], [7.533, 4.379, 8.162], [10.401, 3.799, 11.383], [8.498, 3.562, 5.847], [2.8, 2.696, 7.784], [2.368, 1.42, 10.207], [7.895, 4.305, 10.861], [5.184, 7.556, 11.868], [9.347, 2.106, 7.823], [7.524, 4.675, 6.575], [9.765, 7.597, 16.677], [7.769, 8.031, 7.904], [0.443, 1.045, 11.987], [6.704, 9.218, 7.934], [0.112, 6.777, 9.162], [7.52, 7.353, 11.197], [3.265, 4.152, 5.7], [8.193, 6.123, 6.191], [9.105, 8.671, 5.664], [2.084, 1.415, 11.855], [5.764, 2.661, 12.611], [9.286, 0.531, 9.95], [6.59, 2.067, 11.379], [9.963, 10.041, 5.977], [0.976, 9.902, 5.457], [5.645, 8.907, 6.749], [2.952, 1.328, 8.649], [6.15, 0.503, 10.991], [2.293, 2.972, 12.408], [6.27, 6.365, 11.384], [3.754, 7.984, 11.227], [9.377, 0.787, 11.546], [4.124, 10.286, 13.994], [9.566, 5.732, 9.772], [2.338, 2.895, 6.228], [8.715, 10.049, 12.355], [3.523, 6.807, 10.162], [5.904, 5.538, 10.017], [3.351, 7.867, 7.824], [0.69, 3.065, 6.096], [9.98, 10.101, 7.599], [4.397, 5.188, 6.338], [5.072, 10.29, 9.999], [5.938, 9.095, 9.348], [4.751, 0.708, 15.21], [5.934, 4.643, 6.135], [2.359, 10.478, 6.072], [3.961, 5.355, 7.907], [3.424, 9.337, 5.65], [2.252, 0.192, 7.705], [2.692, 1.472, 5.478], [4.458, 0.77, 8.913], [8.807, 7.499, 6.797], [10.143, 7.243, 7.66], [4.354, 6.725, 5.724], [0.5, 7.628, 10.539], [8.179, 1.911, 11.872], [6.251, 2.804, 9.942], [9.003, 0.622, 8.38], [7.481, 0.161, 7.951], [2.51, 7.984, 12.231], [3.822, 5.044, 22.114], [4.972, 3.293, 22.539], [5.155, 10.464, 17.119], [2.39, 1.414, 18.323], [5.218, 4.315, 13.864], [7.648, 8.765, 18.318], [10.222, 3.303, 22.543], [1.363, 6.731, 18.986], [0.291, 3.694, 14.32], [8.85, 10.377, 18.516], [2.53, 3.3, 22.489], [6.844, 5.141, 16.916], [5.292, 5.044, 20.725], [9.425, 3.693, 18.022], [6.249, 10.133, 18.872], [5.291, 8.546, 20.722], [10.218, 10.302, 22.538], [7.066, 8.948, 12.384], [7.776, 10.3, 22.488], [7.818, 8.55, 20.531], [5.293, 1.547, 20.72], [3.376, 9.997, 17.774], [2.527, 10.297, 22.485], [6.718, 1.412, 16.989], [4.615, 5.759, 15.128], [2.571, 1.552, 20.53], [8.614, 8.688, 16.505], [2.569, 8.551, 20.526], [1.67, 3.302, 18.889], [4.969, 10.296, 22.535], [4.967, 6.794, 22.537], [6.594, 6.835, 18.834], [0.233, 3.267, 16.324], [1.157, 10.302, 21.012], [8.384, 1.699, 18.11], [7.82, 5.048, 20.533], [10.218, 6.799, 22.539], [6.091, 3.341, 15.227], [7.775, 6.803, 22.488], [9.781, 6.543, 15.373], [6.41, 3.296, 21.013], [5.655, 3.294, 17.237], [1.16, 3.303, 21.014], [4.289, 1.908, 17.804], [7.755, 7.897, 13.882], [7.822, 1.552, 20.532], [5.606, 9.914, 13.279], [7.779, 3.3, 22.49], [2.432, 5.14, 18.318], [3.82, 8.545, 22.111], [9.07, 8.549, 22.116], [5.311, 6.582, 17.0], [6.406, 6.796, 21.014], [9.073, 5.049, 22.117], [2.526, 6.801, 22.481], [3.825, 1.546, 22.114], [1.502, 1.858, 16.639], [8.112, 5.164, 18.455], [6.408, 10.298, 21.013], [0.041, 8.551, 20.726], [0.778, 8.182, 16.798], [6.888, 3.314, 18.829], [5.936, 8.541, 16.856], [4.377, 4.761, 17.827], [9.074, 1.552, 22.117], [2.063, 8.542, 18.336], [0.043, 1.555, 20.726], [2.571, 5.046, 20.528], [1.155, 6.8, 21.01], [9.227, 6.804, 18.021], [3.416, 7.134, 17.489], [0.041, 5.05, 20.724], [1.443, 4.923, 16.644], [9.167, 1.926, 16.244], [0.937, 4.03, 12.778], [9.233, 7.028, 13.789], [7.338, 1.333, 14.63], [9.257, 5.721, 12.604], [1.226, 10.322, 18.938], [6.27, 5.42, 12.686], [2.299, 7.056, 15.09], [3.409, 9.026, 14.607]]}, "structure_after_r2SCAN": {"cell_angstrom": [10.5, 10.5, 28.0], "elements": "O O O O O Si Si Si Si O Si Si O O O O O O O O Si Si O O Si Si O O O O Si O O Si Si O O Si O O Si Si Si Si O Si O O O O O O Si Si O O O Si O O O O O Si O O O O O Si O O Hf O Hf Hf Hf Hf O O O O O O O O O O O Hf O O O O O O O O O O O O O O Hf Hf Hf O O O O O Hf Hf Hf O O O O O Hf Hf Hf Hf Hf Hf O Hf O Hf Hf O O O O O Hf Hf O O Hf O O O O O Ge Ge Sr O O O Sr O", "tags": "0110100111100100111001010110001111000011111110111000011100000000001110012211112111212112212221211212122112122121212112121221222211221111212221121111111111", "positions_angstrom": [[1.5, 6.109, 8.792], [3.063, 0.622, 12.713], [0.063, 7.914, 13.124], [9.453, 1.032, 5.465], [1.442, 5.757, 12.414], [4.208, 8.184, 6.47], [9.647, 2.476, 6.26], [9.259, 4.957, 11.133], [1.021, 7.296, 11.975], [3.816, 9.499, 10.66], [6.816, 4.286, 9.596], [3.072, 6.487, 8.659], [7.533, 4.379, 8.162], [10.363, 3.804, 11.334], [8.498, 3.562, 5.847], [2.8, 2.696, 7.784], [2.325, 1.468, 10.167], [7.853, 4.311, 10.819], [5.154, 7.597, 11.821], [9.347, 2.106, 7.823], [7.524, 4.675, 6.575], [9.601, 7.818, 16.515], [7.769, 8.031, 7.904], [0.397, 1.111, 11.96], [6.704, 9.218, 7.934], [0.108, 6.779, 9.152], [7.477, 7.405, 11.116], [3.265, 4.152, 5.7], [8.193, 6.123, 6.191], [9.105, 8.671, 5.664], [2.03, 1.481, 11.811], [5.665, 2.686, 12.478], [9.282, 0.527, 9.94], [6.54, 2.076, 11.306], [9.963, 10.041, 5.977], [0.976, 9.902, 5.457], [5.645, 8.907, 6.749], [2.952, 1.328, 8.649], [6.153, 0.493, 10.931], [2.254, 3.034, 12.378], [6.238, 6.408, 11.317], [3.705, 8.001, 11.222], [9.337, 0.812, 11.535], [4.071, 10.389, 13.891], [9.556, 5.74, 9.749], [2.338, 2.895, 6.228], [8.683, 10.07, 12.334], [3.489, 6.806, 10.169], [5.878, 5.573, 9.945], [3.351, 7.867, 7.824], [0.69, 3.065, 6.096], [9.98, 10.101, 7.599], [4.397, 5.188, 6.338], [5.051, 10.27, 9.985], [5.91, 9.074, 9.325], [4.688, 0.922, 14.995], [5.934, 4.643, 6.135], [2.359, 10.478, 6.072], [3.961, 5.355, 7.907], [3.424, 9.337, 5.65], [2.252, 0.192, 7.705], [2.692, 1.472, 5.478], [4.458, 0.77, 8.913], [8.807, 7.499, 6.797], [10.143, 7.243, 7.66], [4.354, 6.725, 5.724], [0.471, 7.689, 10.481], [8.128, 1.934, 11.808], [6.219, 2.804, 9.857], [9.003, 0.622, 8.38], [7.481, 0.161, 7.951], [2.453, 8.016, 12.218], [3.58, 5.278, 21.86], [4.73, 3.527, 22.285], [4.994, 10.676, 16.915], [2.235, 1.609, 18.092], [5.0, 4.384, 13.681], [7.479, 8.988, 18.076], [9.98, 3.537, 22.289], [1.167, 6.958, 18.73], [0.162, 3.79, 14.251], [8.646, 10.591, 18.321], [2.288, 3.535, 22.236], [6.683, 5.37, 16.658], [5.051, 5.279, 20.471], [9.237, 3.96, 17.881], [6.053, 10.359, 18.645], [5.05, 8.78, 20.468], [9.977, 10.536, 22.284], [7.007, 8.987, 12.34], [7.535, 10.534, 22.234], [7.577, 8.784, 20.277], [5.051, 1.782, 20.466], [3.224, 10.221, 17.596], [2.286, 10.532, 22.231], [6.57, 1.638, 16.813], [4.408, 5.855, 14.885], [2.33, 1.787, 20.276], [8.477, 8.918, 16.258], [2.328, 8.786, 20.272], [1.41, 3.526, 18.554], [4.727, 10.531, 22.281], [4.725, 7.029, 22.284], [6.356, 7.052, 18.579], [0.154, 3.462, 16.302], [0.916, 10.537, 20.758], [8.196, 1.927, 17.979], [7.579, 5.283, 20.279], [9.976, 7.033, 22.285], [5.947, 3.504, 15.025], [7.534, 7.037, 22.234], [9.621, 6.632, 15.327], [6.169, 3.531, 20.759], [5.479, 3.513, 17.019], [0.919, 3.537, 20.76], [4.119, 2.133, 17.555], [7.63, 7.867, 13.792], [7.58, 1.786, 20.278], [5.523, 9.941, 13.18], [7.537, 3.534, 22.236], [2.29, 5.393, 18.095], [3.578, 8.78, 21.857], [8.828, 8.784, 21.862], [5.159, 6.801, 16.781], [6.165, 7.031, 20.76], [8.832, 5.283, 21.863], [2.284, 7.036, 22.227], [3.583, 1.78, 21.86], [1.404, 2.002, 16.376], [7.91, 5.404, 18.232], [6.167, 10.532, 20.759], [-0.2, 8.786, 20.472], [0.612, 8.396, 16.576], [6.685, 3.572, 18.606], [5.799, 8.766, 16.624], [4.232, 4.994, 17.625], [8.832, 1.786, 21.863], [1.891, 8.776, 18.115], [-0.198, 1.79, 20.472], [2.329, 5.281, 20.274], [0.914, 7.035, 20.756], [8.999, 7.111, 17.882], [3.256, 7.34, 17.279], [-0.2, 5.285, 20.47], [1.366, 5.155, 16.391], [9.064, 2.151, 16.154], [0.874, 4.076, 12.742], [9.131, 7.036, 13.714], [7.325, 1.544, 14.531], [9.179, 5.717, 12.557], [1.024, 10.544, 18.678], [6.197, 5.433, 12.585], [2.158, 7.195, 14.946], [3.359, 9.175, 14.59]]}, "run_times": ["melt and quench of 2 cells with the learned potential PET-MAD, 64 runs (154 atoms): 1,842 to 5,367 s each on 4 vCPUs (AMD EPYC, Intel Xeon).", "r²SCAN relaxation, 128 runs (154 atoms): 109 to 813 s each on 16 vCPUs (AMD EPYC, Intel Xeon).", "HSE06 single point, 4 runs (154 atoms): 447 to 645 s each on 16 vCPUs (AMD EPYC)."]}